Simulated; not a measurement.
{"formula": "RhSbSe", "space_group": "Pca2_1", "property": "spin–orbit splittings at the band edges", "method": {"name": "r²SCAN with spin–orbit coupling", "program": "dft", "known_error": "In our tests on 11 semiconductors with no atom heavier than tellurium, r²SCAN's split-off energies were typically 5% under the measured ones (in Carrier and Wei, arXiv:cond-mat/0403409), while its gaps are usually too narrow, and its spin splittings have had only one test against measurement (Sakano et al., arXiv:1205.3005)."}, "notes": ["The bands, and so the gap, were made self-consistent with spin–orbit coupling, with no atom moved.", "Coordinates of k are in the reciprocal axes of the conventional cell."], "caution": "Some of these results are doubtful; see the notes after them.", "structure": {"cell": {"a": 6.228, "b": 6.228, "c": 6.218}, "sites": [["Rh", "4a", 0.0011, 0.2449, 0], ["Sb", "4a", 0.1207, 0.6283, 0.1209], ["Se", "4a", 0.1228, 0.1275, 0.3783]], "relaxed_in": "r²SCAN", "starting_structure": "a calculated one from the Alexandria database"}, "values": {"r²SCAN_gap_without_the_coupling_eV": 0.82, "r²SCAN_gap_with_the_coupling_eV": 0.8, "valence_top_at": "near k = (0.36, 0.34, 0)", "conduction_bottom_at": "near k = (0, 0.04, 0)", "valence_spin_splitting_meV": 34, "conduction_spin_splitting_meV": 2, "conduction_spin_splitting_coefficient_α_eV_Å": "under 0.05"}, "ground_state": {"method": "r²SCAN", "program": "dft", "energy_above_hull_meV_per_atom": 0, "magnetic_order": "none"}, "notes_on_the_results": {"notes": ["Without the coupling, the conduction edge at Γ has three levels within 158 meV. With it, the second pair of levels there lies 123 meV higher than the first, and the third 173 meV higher. The closest fit to one threefold level has a split-off energy of 55 meV, with the reverse of the coupling's sign in p orbitals. That doesn't count as a value, since unrelated levels can fit an energy so far under their spread by chance.", "Without the coupling, the valence edge isn't a threefold level that lies clear of the other bands, so it gets no split-off energy.", "Spins at the valence edge: the band's two branches lie 34 meV apart. The edge is a valley away from the k-points at which time reversal makes them meet, so it has no linear coefficient. Of such points the band comes nearest to the edge at the zone-boundary point k = (0.5, 0.5, 0), 202 meV lower, near which its branches part by 2αk, with α of 0.89 eV Å along [1 0 0] and next to nothing across it.", "Spins at the conduction edge: the band's two branches lie 1.7 meV apart. The edge lies 0.042 Å⁻¹ from Γ, where time reversal makes them meet, and 1.2 meV lower than the band there. Near Γ they have no splitting that is linear in k, or one with a coefficient under 0.05 eV Å. The fit gives about 0.038, which is too small to be resolved here.", "The remaining notes are on the crystal's structure and ground state.", "Without spin–orbit coupling, a narrow gap in r²SCAN of a compound of Sb, Te, Hg or Tl can be too wide as well as too narrow."]}, "run_times": {"this_property": ["r²SCAN+SOC single point with band energies (12 atoms, 54 k-points, with a search for the band edges over many further k-points): 61 s on 16 vCPUs (AMD EPYC)."]}}